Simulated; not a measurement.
{"formula": "Cs2NaSbBr6", "space_group": "Fm-3m", "property": "electric field gradients and quadrupole couplings", "method": {"name": "r²SCAN+rVV10", "program": "dft", "known_error": "In our tests on 74 crystals, 83 quadrupole couplings of various elements lay typically 10% from the measured ones, and within 25% four times in five, though small ones can be far off."}, "notes": ["The gradients are for atoms at rest. Vzz is the tensor's principal value of largest size. A coupling is the size of eQVzz/h, for the isotope's tabulated quadrupole moment Q (Stone, IAEA, INDC(NDS)-0833, 2021).", "Spin–orbit coupling is left out, which can move the gradients at and beside Sb. In our tests it moved some heavy elements' by next to nothing, and Bi's in Bi₂Se₃ by over half.", "The remaining notes are on the crystal's structure and ground state.", "The gap of a halide in r²SCAN+rVV10 is typically 25 to 35% too narrow, by our tests."], "structure": {"cell": {"a": 11.242}, "sites": [["Cs", "8c", 0.25, 0.25, 0.25], ["Na", "4a", 0, 0, 0], ["Sb", "4b", 0.5, 0.5, 0.5], ["Br", "24e", 0.2526, 0, 0]], "relaxed_in": "r²SCAN+rVV10", "starting_structure": "a calculated one from the Materials Project"}, "values": {"sites": {"Cs": {"Vzz_1e21_V_per_m2": 0.0}, "Na": {"Vzz_1e21_V_per_m2": 0.0}, "Sb": {"Vzz_1e21_V_per_m2": 0.0}, "Br": {"Vzz_1e21_V_per_m2": 23.4, "asymmetry": 0.0, "Vzz_axis": "along ⟨100⟩ (along its bonds to Na and Sb)", "isotope": "79Br", "quadrupole_coupling_size_MHz": 175, "highest_NQR_line_MHz": 87.3}}}, "ground_state": {"method": "r²SCAN+rVV10", "program": "dft", "energy_above_hull_meV_per_atom": 15, "magnetic_order": "none"}, "notes_on_the_results": {"notes": ["Among the atoms of Br, Vzz lies along 3 different directions.", "By Löwdin's projections, Br's p orbital along the axis of Vzz holds 1.67 electrons, and the two across it 1.89 each on average. These counts move charge from anions to cations, so they compare only between sites with like neighbours, and to about 0.03 electron. In our tests such counts followed large changes of a gradient, but not always those of about 10%."]}, "run_times": {"this_property": ["r²SCAN+rVV10 single point with electric field gradients (10 atoms, 5×5×5 k-mesh): 8 s on 4 vCPUs (AMD EPYC).", "r²SCAN+rVV10 single point (10 atoms, 5×5×5 k-mesh): 23 s on 4 vCPUs (Intel Xeon).", "Together these used 2.1 vCPU-minutes."]}}